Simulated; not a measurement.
{"formula": "NH4HCO3", "space_group": "Pccn", "property": "band gap", "method": {"name": "HSE06, without phonons or spin–orbit coupling, but for the values that name the coupling", "program": "dft", "known_error": "In our tests on crystals of molecules or rare-gas atoms, HSE06's gap was 2 to 4.6 eV narrower than our G₀W₀'s and 3.8 narrower than one measured band gap, though 0.3 above one edge of absorption."}, "structure": {"cell": {"a": 6.93, "b": 10.649, "c": 8.657}, "sites": [["C", "8e", 0.0084, 0.2453, 0.1582], ["H", "8e", 0.0259, 0.7296, 0.1212], ["H", "8e", 0.1248, 0.5298, 0.8684], ["H", "8e", 0.1629, 0.5589, 0.4522], ["H", "8e", 0.1892, 0.0696, 0.8402], ["H", "8e", 0.197, 0.0651, 0.5123], ["O", "8e", 0.0165, 0.6923, 0.4709], ["O", "8e", 0.0415, 0.6775, 0.2186], ["O", "8e", 0.0739, 0.1448, 0.6762], ["N", "8e", 0.2424, 0.012, 0.4192]], "relaxed_in": "r²SCAN+rVV10", "starting_structure": "a measured one from the Crystallography Open Database"}, "values": {"band_gap_eV": 7.29, "gap_type": "direct", "valence_top_at": "Γ", "conduction_bottom_at": "Γ", "least_direct_gap_eV": 7.29, "band_gap_with_spin_orbit_eV": 7.29}, "ground_state": {"method": "r²SCAN+rVV10", "program": "dft", "energy_above_hull_meV_per_atom": 0, "band_gap_eV": 5.88, "magnetic_order": "none"}, "notes_on_the_results": {"notes": ["Spin–orbit coupling doesn't change the gap in r²SCAN on this structure, and so is taken not to change HSE06's.", "The remaining notes are on the crystal's structure and ground state.", "Its volume ends 6% smaller than in the measured structure from which it began. The calculation leaves out thermal and zero-point expansion."]}, "run_times": {"this_property": ["HSE06 single point with band energies (80 atoms, 12 k-points, bands at 7 k-points): 28 s on 16 vCPUs (AMD EPYC).", "r²SCAN single point, 2 runs (80 atoms): 9 s (16 k-points) and 11 s (72 k-points) on 16 vCPUs (AMD EPYC).", "r²SCAN single point with band energies, 2 runs (80 atoms, 16 k-points): 10 s (bands at 18 k-points) and 33 s (bands at 38 k-points) on 16 vCPUs.", "r²SCAN+SOC single point with band energies (80 atoms, 16 k-points, with a search for the band edges over many further k-points): 22 s on 16 vCPUs (AMD EPYC).", "Together these used 30 vCPU-minutes.", "Of these, the runs added for a study of the band edges with spin–orbit coupling (methods run: r²SCAN, r²SCAN+SOC) used 23 vCPU-minutes.", "A calculation may also rest on runs that weren't added for it."]}}